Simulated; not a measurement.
{"formula": "Sr3Mg6In5", "space_group": "Immm", "property": "relaxed structure and formation energy", "method": {"name": "r²SCAN", "program": "dft", "known_error": "On alloys and other crystals with few anions or none in our tests, it missed measured formation enthalpies by 0.05 eV per atom and volumes by 1.5% on average. Its competing phases and elements may have used any of our builds. Put on one zero, their energies agreed within 0.13 meV per atom in nine of ten, but about one magnetic run in fifty ended in another state."}, "notes": ["A learned potential took the relaxation's first steps, and DFT finished it. No distortion of lower symmetry was looked for, except any that an order of spins or orbitals brings, so the crystal may be unstable against one.", "The hull is built from a list of measured and predicted phases of these elements, in the same method. Most of those were relaxed by a learned potential and then loosely by DFT, which in a few left the potential's cell as it was.", "The states at the Fermi level are averaged over about 0.1 eV.", "A label such as Sr1 counts that element's sites, in the structure's order.", "The formation energy is relative to fcc Sr (ferromagnetic in r²SCAN, unlike the real metal; the moments lower that metal by about 8 meV per Sr atom), hcp Mg and tetragonal In.", "Our list of phases has no other structure of this formula, so none was compared."], "values": {"formation_energy_eV_per_atom": -0.36, "energy_above_hull_meV_per_atom": 4, "cohesive_energy_eV_per_atom": 2.33, "band_gap_eV": 0.0, "states_at_fermi_level_per_eV_per_atom": 0.5, "unenhanced_sommerfeld_coefficient_mJ_per_K2_per_mol_of_atoms": 1.18, "density_g_per_cm3": 4.26, "volume_Å3_per_atom": 27.37, "magnetic_order": "none", "dimensions_of_bonding": 3, "is_polar": false, "nearest_neighbours_Å": {"In–In": 2.92, "Mg–In": 2.92, "Sr–In": 3.48}, "neighbours": {"Sr1": "8 In at 3.65 Å, 4 Mg at 3.67 Å and 2 Sr at 4.20 Å", "Sr2": "8 In (4 at 3.48, 2 at 3.93 and 2 at 3.97 Å), 8 Mg (4 at 3.52, 2 at 3.63 and 2 at 3.66 Å) and 1 Sr at 4.20 Å", "Mg1": "4 In (2 at 2.96 and 2 at 3.13 Å), 4 Mg at 3.28 Å and 2 Sr at 3.63 Å", "Mg2": "4 In (2 at 2.92, 1 at 3.06 and 1 at 3.11 Å), 2 Mg at 3.28 Å and 4 Sr (2 at 3.52, 1 at 3.66 and 1 at 3.67 Å)", "In1": "8 Mg (4 at 3.11 and 4 at 3.13 Å) and 4 Sr at 3.97 Å", "In2": "1 In at 2.92 Å, 4 Mg (2 at 2.92, 1 at 2.96 and 1 at 3.06 Å) and 5 Sr (2 at 3.48, 2 at 3.65 and 1 at 3.93 Å)"}, "lowest_mixture_of_other_formulas": [{"formula": "SrMg2In2", "space_group": "I4/mmm", "share_of_atoms": 0.714, "formation_energy_eV_per_atom": -0.382, "structure_is_from": "the Materials Project"}, {"formula": "SrMgIn", "space_group": "P4/nmm", "share_of_atoms": 0.214, "formation_energy_eV_per_atom": -0.428, "structure_is_by_analogy": true}, {"formula": "Mg", "share_of_atoms": 0.071}], "energy_above_that_mixture_meV_per_atom": 4}, "structure": {"cell": {"a": 4.962, "b": 10.586, "c": 14.588}, "sites": [["Sr", "2a", 0, 0, 0], ["Sr", "4i", 0, 0, 0.2878], ["Mg", "4h", 0, 0.18, 0.5], ["Mg", "8l", 0, 0.2834, 0.1445], ["In", "2d", 0.5, 0, 0.5], ["In", "8l", 0, 0.362, 0.3463]], "relaxed_in": "r²SCAN", "before_relaxation": {"source": "a calculated one from the Alexandria database", "space_group": "Immm", "cell": {"a": 5.041, "b": 10.521, "c": 14.625}, "sites": [["Sr", "2a", 0, 0, 0], ["Sr", "4i", 0, 0, 0.2868], ["Mg", "4h", 0, 0.1755, 0.5], ["Mg", "8l", 0, 0.2849, 0.1425], ["In", "2d", 0.5, 0, 0.5], ["In", "8l", 0, 0.3591, 0.3461]]}}, "notes_on_the_results": {"notes": ["The relaxed crystal is itself among the listed phases, one from Alexandria.", "No moments survive from a start with parallel spins."]}, "run_times": {"relaxation_and_ground_state": ["The learned potential PET-MAD, first guess at the structure, which DFT may not use (14 atoms): 13 s on 4 vCPUs (Intel Xeon).", "r²SCAN single point, 2 runs (14 atoms): 13 s (96 k-points, light settings) and 22 s (45 k-points, spin-polarised) on 4 vCPUs (AMD EPYC).", "r²SCAN single point, 2 runs (14 atoms): 10 s (288 k-points) and 12 s (96 k-points, spin-polarised, light settings) on 16 vCPUs (AMD EPYC).", "r²SCAN relaxation (14 atoms, 135 k-points, 5 steps): 17 s on 16 vCPUs (AMD EPYC).", "r²SCAN single point with band energies (14 atoms, 135 k-points, bands at 114 k-points): 16 s on 16 vCPUs (AMD EPYC).", "Together these used 18 vCPU-minutes."]}}